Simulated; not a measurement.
{"formula": "NbMoMn4", "space_group": "F-43m", "property": "magnetic moments under pressure", "method": {"name": "r²SCAN, from cells of slightly less and more volume with the shape and atoms relaxed, at 0 K", "program": "dft", "known_error": "In our tests of r²SCAN on three strongly magnetic metals, the net moment's fall with pressure was within 12% of the measured one in two of them, but three times too small in YFe₂, and in 29 crystals whose d ln m/d ln V was 1 or more, another meta-GGA found no magnetic order in half, and typically differed by a factor of two in the rest."}, "notes": ["r²SCAN can give V, Cr or Mn moments that are too large, or that the real metal lacks, and may then make it far too soft. In one test, on ten metals in which a third or more of the atoms were of those elements and had at least 1 μB, three bulk moduli were 24 to 43% below the measured ones, and the rest within 18%.", "The remaining notes are on the crystal's structure and ground state.", "r²SCAN can give a metal moments that are too large, or that the real one lacks, and can choose the wrong order."], "caution": "The crystal's structure or ground state is in some doubt; see the notes after the results.", "structure": {"cell": {"a": 6.993}, "sites": [["Nb", "4a", 0, 0, 0], ["Mo", "4c", 0.25, 0.25, 0.25], ["Mn", "16e", 0.6249, 0.6249, 0.6249]], "relaxed_in": "r²SCAN", "starting_structure": "a calculated one from the Alexandria database"}, "values": {"log_moment_slope_with_log_volume": 1.57, "hydrostatic_bulk_modulus_GPa": 118}, "ground_state": {"method": "r²SCAN", "program": "dft", "energy_above_hull_meV_per_atom": 101, "magnetic_order": "antiferromagnetic"}, "notes_on_the_results": {"notes": ["With 2% less and more volume (steps of 0.02 in ln V), and the shape and atoms relaxed, in the same magnetic order, the pressure changes by +2.40 and −2.30 GPa, which is a bulk modulus of 118 GPa.", "The integral of the spin density's size, which is 2.26 μB per atom, changes by −3.28% when squeezed and by +2.98% when stretched, so d ln m/d ln V is 1.57.", "The remaining notes are on the crystal's structure and ground state.", "In its magnetic order, a distortion strains the crystal by up to 0.4% and shifts atoms by up to 0.06 Å, which is averaged out in the structure that is given."]}, "run_times": {"this_property": ["r²SCAN relaxation in a fixed cell, 6 runs (12 atoms, 500 k-points, spin-polarised): from 34 s (1 step) to 84 s (5 steps) on 16 vCPUs (AMD EPYC), summing to 5.2 min."]}}